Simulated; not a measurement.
{"formula": "CuMgP2O7", "space_group": "P-1", "property": "band gap and magnetic moments under pressure", "method": {"name": "r²SCAN, from cells of slightly less and more volume with the shape and atoms relaxed, at 0 K", "program": "dft", "known_error": "In our tests of r²SCAN on nine mostly stiff crystals without moments, the gap's dE/d ln V was on average 1.0 eV from the measured one and its dE/dP 7 meV per GPa, though a soft crystal's error per GPa can be many times that, and those tests say nothing of a magnet's slopes."}, "notes": ["The remaining notes are on the crystal's structure and ground state.", "r²SCAN can choose the wrong magnetic order, or give one to a crystal that really has none."], "caution": "Some of these results are doubtful; see the notes after them.", "structure": {"cell": {"a": 6.109, "b": 6.259, "c": 7.174, "alpha": 69.49, "beta": 75.84, "gamma": 80.93}, "sites": [["Cu", "2i", 0.1661, 0.0922, 0.2772], ["Mg", "2i", 0.4427, 0.2846, 0.6948], ["P", "2i", 0.1039, 0.6387, 0.1733], ["P", "2i", 0.3379, 0.7896, 0.7344], ["O", "2i", 0.1284, 0.2536, 0.8585], ["O", "2i", 0.1125, 0.3926, 0.3085], ["O", "2i", 0.1478, 0.9479, 0.647], ["O", "2i", 0.2413, 0.7851, 0.2303], ["O", "2i", 0.2502, 0.6231, 0.9552], ["O", "2i", 0.4485, 0.63, 0.6139], ["O", "2i", 0.507, 0.9379, 0.7486]], "relaxed_in": "r²SCAN", "starting_structure": "a calculated one from the Alexandria database"}, "values": {"gap_slope_with_pressure_meV_per_GPa": null, "gap_slope_with_log_volume_eV": null, "least_direct_gap_slope_with_log_volume_eV": null, "log_moment_slope_with_log_volume": -0.08, "hydrostatic_bulk_modulus_GPa": 48.4}, "ground_state": {"method": "r²SCAN", "program": "dft", "energy_above_hull_meV_per_atom": 27, "band_gap_eV": 1.93, "magnetic_order": "antiferromagnetic"}, "notes_on_the_results": {"notes": ["With 2% less and more volume (steps of 0.02 in ln V), and the shape and atoms relaxed, in the same magnetic order, the pressure changes by +1.02 and −0.91 GPa, which is a bulk modulus of 48.4 GPa. Each 1% of volume changes a by 0.12%, b by 0.15% and c by 0.65%, and the angles too.", "The r²SCAN gap changes by −58 meV when squeezed and by +24 meV when stretched. Those make no single slope. The squeezed side alone gives a dE/d ln V of 2.90 eV and the stretched side 1.22, and neither counts as a result.", "The least direct gap changes by −72 meV when squeezed and by +28 meV when stretched. Those make no single slope. The squeezed side alone gives a dE/d ln V of 3.59 eV and the stretched side 1.39, and neither counts as a result.", "The integral of the spin density's size, which is 0.09 μB per atom, changes by +0.15% when squeezed and by −0.18% when stretched, so d ln m/d ln V is −0.08.", "The remaining notes are on the crystal's structure and ground state.", "The crystal lies 27 meV per atom above another structure of this formula, one from the Materials Project in space group P-1 too but with its atoms arranged differently.", "Without a U, the gap in r²SCAN of a compound with moments on an open d shell can be several times too narrow."]}, "run_times": {"this_property": ["r²SCAN relaxation in a fixed cell, 9 runs (44 atoms, 90 k-points, spin-polarised): from 88 s (5 steps) to 2.8 min (7 steps) on 16 vCPUs (AMD EPYC), summing to 18 min.", "r²SCAN single point with band energies, 3 runs (44 atoms, 90 k-points, bands at 83 k-points, spin-polarised): 85 s to 1.7 min each on 16 vCPUs (AMD EPYC), summing to 4.7 min.", "Together these used 6.1 vCPU-hours."]}}